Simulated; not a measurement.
{"formula": "K2LaAcS4", "space_group": "P2/m", "property": "refractive index and optical absorption", "method": {"name": "r²SCAN+rVV10 by independent particles, moved to HSE06's gap, without excitons, local fields, phonons or spin–orbit coupling", "program": "dft", "known_error": "In our tests on 54 crystals with direct gaps over 1.2 eV, it missed the refractive index measured below the gap by 3% on average, while Abbe numbers were about a quarter too high, and absorption near the edge was often only half the measured."}, "notes": ["r²SCAN+rVV10 misplaces the f levels of La, so the transitions from or to them are unreliable.", "The onsets share the error of HSE06's gap. In our tests on 150 semiconductors to which it gave 1 to 4 eV, HSE06 missed the measured gap by 0.3 eV on average, and was up to about 1 eV too narrow in ionic ones.", "The remaining notes are on the crystal's structure and ground state.", "The gap in r²SCAN+rVV10 is typically 20 to 30% too narrow, by our tests."], "caution": "Some of these results are doubtful; see the notes after them.", "values": {"refractive_index_at_long_wavelengths": 2.11, "electronic_permittivity": 4.43, "refractive_index_at_589_nm": 2.2, "refractive_index_at_589_nm_by_polarisation": {"perpendicular to the ab plane": 2.11, "along b": 2.24, "along a": 2.24}, "birefringence_at_long_wavelengths": 0.106, "birefringence_at_589_nm": 0.129, "abbe_number": 16, "onset_of_direct_absorption_at_1_per_μm_eV": 3.76, "onset_above_band_gap_eV": 0.18, "onset_of_direct_absorption_at_10_per_μm_eV": 3.92, "direct_absorption_at_589_nm_per_μm": 0, "efficiency_of_an_ideal_solar_cell_0.5_μm_thick_by_direct_absorption_percent": 0.4}, "structure": {"cell": {"a": 7.521, "b": 4.341, "c": 7.693, "beta": 109.01}, "sites": [["K", "1a", 0, 0, 0], ["K", "1e", 0.5, 0.5, 0], ["La", "1f", 0, 0.5, 0.5], ["Ac", "1g", 0.5, 0, 0.5], ["S", "2m", 0.2313, 0, 0.7131], ["S", "2n", 0.2542, 0.5, 0.2831]], "relaxed_in": "r²SCAN+rVV10", "starting_structure": "a calculated one from the Alexandria database"}, "ground_state": {"method": "r²SCAN+rVV10", "program": "dft", "energy_above_hull_meV_per_atom": 4, "magnetic_order": "none"}, "notes_on_the_results": {"notes": ["Every transition is moved up by 0.56 eV, which makes the least direct gap 3.61 eV, as in HSE06. The band gap in HSE06 is 3.58 eV, and without phonons nothing is absorbed between the two.", "The transition across r²SCAN+rVV10's least direct gap, at Γ, is forbidden or nearly so: its Kane energy 2|p|²/m is under 0.01 eV. The first transition at that point whose mean Kane energy is 1 eV or more lies 0.20 eV higher.", "The polarisations' onsets lie close together: their spread, from where one reaches 1 per μm to where all do, is 0.07 eV.", "Up to 11 eV, the mean ε₂, smoothed by 0.1 eV, has peaks of 4.3 at 4.6 eV, 5.0 at 5.2 eV and 7.1 at 7.3 eV.", "Spin–orbit coupling, which is left out, narrows the least direct gap by 0.08 eV, and may move the onsets by as much."]}, "run_times": {"this_property": ["HSE06 single point with band energies (8 atoms, 45 k-points, bands at 10 k-points): 11 s on 16 vCPUs (AMD EPYC).", "r²SCAN+rVV10 single point with independent-particle optics, 2 runs (8 atoms, 80 k-points): 34 s (1 k-point for the optics, 43 empty bands) and 7.1 min (67 empty bands, k·p interpolation between the k-points) on 4 vCPUs (Intel Xeon).", "Together these used 34 vCPU-minutes."]}}